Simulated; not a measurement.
{"formula": "Tm2CdS4", "space_group": "Fd-3m", "property": "lattice thermal conductivity", "of": {"temperature_K": 600}, "method": {"name": "the phonons' Boltzmann equation with three-phonon, four-phonon and isotope scattering, and wave-like tunnelling between branches, on forces from r²SCAN", "program": "Our DFT code, phono3py 4.13 and FourPhonon 1.3, with our own scripts for the force constants", "known_error": "In our test of r²SCAN near 300 K on 44 crystals that are bonded in three dimensions, it lay typically 13% above single crystals' measured values and 50% above polycrystals', and one in ten was off by a factor of 2."}, "notes": ["The crystal is taken as perfectly ordered, and any mixing of its elements on one kind of site, as in a solid solution, would usually lower the conductivity, and greatly if their masses differ widely.", "The conductivity is a mean over directions, for the perfect lattice as it is at 0 K, whether or not that survives to this temperature.", "The force constants were fitted to the forces in 44 randomly displaced supercells, with Born charges found by perturbation theory in our DFT code with r²SCAN.", "The strongest bonds set the cubic forces' share, which says little of a loosely held atom.", "The carriers' medians are weighted by the heat that each mode carries, and that of the free path needn't be the product of the other two. These medians follow whichever modes still carry the heat, so more scattering can raise them.", "Branches are counted from the lowest at each wavevector.", "The phonons' mesh has 729 wavevectors, and a listed mode's share of the heat is that of all its equivalent wavevectors together. The modes nearest Γ also stand for the longer waves that the mesh misses, so their shares, and those of the lowest frequencies, depend on the mesh. The four-phonon rates are sampled at random, so the lifetime and share of a mode that is scattered mostly that way can be far off.", "Tunnelling between branches is in the conductivity, and is left out of the shares of the heat and of the medians.", "The 4f levels of Tm, which scatter phonons and hold heat in a real crystal, are left out.", "Wavevectors q are in the reciprocal axes of the conventional cell.", "Our tests of these vibrations against measurement had no crystal with a partly filled 4f shell in the core.", "The remaining notes are on the crystal's structure and ground state.", "Tm is calculated as trivalent, with its 4f electrons held in the core, so their moment and levels are left out. Its PAW file is pslibrary's, regenerated with an added f projector that was set by agreement with VASP.", "Tm's empty 4f level may really lie below the conduction band, and narrow the gap.", "The gap in r²SCAN is typically 20 to 30% too narrow, by our tests."], "caution": "The crystal's structure or ground state is in some doubt; see the notes after the results.", "structure": {"origin_choice": 2, "cell": {"a": 11.113}, "sites": [["Tm", "16c", 0, 0, 0], ["Cd", "8b", 0.375, 0.375, 0.375], ["S", "32e", 0.2422, 0.2422, 0.2422]], "relaxed_in": "r²SCAN", "starting_structure": "a calculated one from the Materials Project"}, "values": {"conductivity_W_per_m_K": 3.2, "isotopically_pure_conductivity_W_per_m_K": 3.2, "conductivity_in_100_nm_grains_W_per_m_K": 1.7, "frequency_below_which_heat_is_carried_in_100_nm_grains_cm-1": {"50%": 41, "90%": 109}, "percent_of_heat_by_the_lowest_three_branches_in_100_nm_grains": 64, "lattice_thermal_diffusivity_mm2_per_s": 1.9, "isochoric_heat_capacity_MJ_per_m3_K": 1.66, "heat_carriers": {"median_free_path_nm": 76, "median_speed_km_per_s": 2.1, "median_lifetime_ps": 34, "percent_of_heat_capacity_that_carries_half_the_heat": 0.42}, "frequency_below_which_heat_is_carried_cm-1": {"50%": 27, "90%": 90}, "percent_of_heat_by_frequency_cm-1": {"0 to 20": 25, "20 to 40": 40, "40 to 60": 17, "60 to 80": 6, "80 to 100": 6, "100 to 120": 3, "over 120": 4}, "percent_of_heat_by_branch": {"1": 27, "2": 31, "3": 22, "4": 1, "5": 2, "6": 4, "7 to 42": 13}, "modes_that_carry_the_most_heat": [{"branch": 3, "at": "q = (1/9, 1/9, 1/9)", "equivalent_wavevectors": 8, "frequency_cm-1": 26, "speed_km_per_s": 4.5, "lifetime_ps": 67, "percent_of_heat": 10.7}, {"branch": 1, "at": "q = (1/9, 1/9, 1/9)", "equivalent_wavevectors": 8, "frequency_cm-1": 11, "speed_km_per_s": 1.9, "lifetime_ps": 220, "percent_of_heat": 6.4}, {"branch": 2, "at": "q = (1/9, 1/9, 1/9)", "equivalent_wavevectors": 8, "frequency_cm-1": 11, "speed_km_per_s": 1.9, "lifetime_ps": 220, "percent_of_heat": 6.4}, {"branch": 1, "at": "q = (2/9, 0, 0)", "equivalent_wavevectors": 6, "frequency_cm-1": 16, "speed_km_per_s": 2.3, "lifetime_ps": 180, "percent_of_heat": 5.1}, {"branch": 2, "at": "q = (2/9, 0, 0)", "equivalent_wavevectors": 6, "frequency_cm-1": 16, "speed_km_per_s": 2.3, "lifetime_ps": 180, "percent_of_heat": 5.1}, {"branch": 3, "at": "q = (2/9, 0, 0)", "equivalent_wavevectors": 6, "frequency_cm-1": 27, "speed_km_per_s": 4.1, "lifetime_ps": 44, "percent_of_heat": 4.0}, {"branch": 3, "at": "q = (2/9, 2/9, 0)", "equivalent_wavevectors": 12, "frequency_cm-1": 41, "speed_km_per_s": 4.0, "lifetime_ps": 25, "percent_of_heat": 3.5}, {"branch": 2, "at": "q = (2/9, 2/9, 0)", "equivalent_wavevectors": 12, "frequency_cm-1": 23, "speed_km_per_s": 2.3, "lifetime_ps": 62, "percent_of_heat": 3.0}], "heat_capacity_weighted_anharmonic_linewidth_percent_of_frequency": 3.6, "cubic_forces_at_classical_thermal_displacements_percent_of_harmonic": 28, "four_phonon_percent_of_heat_carrying_phonons_scattering": 16, "tunnelling_percent_of_conductivity": 6}, "ground_state": {"method": "r²SCAN", "program": "our DFT code", "energy_above_hull_meV_per_atom": 0, "magnetic_order_without_4f_moments": "none"}, "notes_on_the_results": {"notes": ["The conductivity would be 19% higher without four-phonon scattering, and unchanged in the relaxation-time approximation.", "Our own correction for the longest sound waves, which phono3py's mesh samples poorly, gives 16% of the conductivity.", "The grains' walls are taken to scatter every phonon. The conductivity in grains includes 0.18 W/(m K) of tunnelling, which was calculated again with the walls' scattering added to the modes' widths.", "Tunnelling isn't calculated again for the mean values without four-phonon scattering and with one isotope of each element, but is held at 0.20 W/(m K).", "By the fitted force constants, the lowest optical mode at Γ is 50 cm⁻¹, with 87% of its kinetic energy on Tm and 13% on S; and the lowest mode of the waves that double the cell, at L, is 38 cm⁻¹, moving the atoms mostly across the wavevector, with 68% of its kinetic energy on Tm, 19% on S and 13% on Cd. Under 40 cm⁻¹ the fit can be off by tens of cm⁻¹, and can hide a weak instability. A mode can be low because its atoms are heavy, so these shares needn't show which atom is held most loosely.", "A separate calculation of its harmonic spectrum, by frozen waves, found no imaginary mode at its own wavevectors.", "The remaining notes are on the crystal's structure and ground state.", "Learned potentials relaxed some other structures of this formula and put them higher, and DFT didn't calculate them, so one may still be lower."]}, "run_times": {"this_property": ["Drawing of randomly displaced supercells: 1 s on 4 vCPUs (AMD EPYC).", "Our DFT code, r²SCAN single point, 48 runs: from 11 s (42 atoms, 9 k-points) to 37 s (70 atoms, 12 k-points) on 16 vCPUs (AMD EPYC), summing to 16 min.", "Our DFT code, r²SCAN DFPT permittivity and Born charges with their ground state (14 atoms, 4×4×4 k-mesh, 6×6×6 k-mesh for the field's response in a reduced basis): 3.0 min on 16 vCPUs (AMD EPYC).", "phono3py and FourPhonon, phonon Boltzmann transport with three-phonon scattering and randomly sampled four-phonon processes, after a fit of force constants to given forces (14 atoms, 729 three-phonon q-points): 82 s on 16 vCPUs (AMD EPYC).", "Together these used 5.3 vCPU-hours."]}}